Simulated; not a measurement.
{"formula": "MgV2O6", "space_group": "Pbcn", "property": "pair of antisites", "of": {"defect": "Mg and V on each other's sites", "charge": 0}, "method": {"name": "r²SCAN supercell, relaxed in a fixed cell", "program": "dft", "known_error": "It wasn't checked against measurement; in seven tests a larger cell changed it by up to 0.34 eV, and may change it by more where the two atoms aren't neighbours or leave their sites."}, "notes": ["Two nearby atoms of unlike elements, from among Mg and V, were exchanged in a supercell of 144 atoms that repeats every 11.1 Å, and all atoms were relaxed in the fixed cell.", "Only the neutral defect was calculated, though in a crystal with a gap a charged one may cost less.", "The remaining notes are on the crystal's structure and ground state.", "A real form can lie above another if it is made at high pressure or temperature. DFT can also misrank two forms, as r²SCAN puts rutile above anatase, and hcp Co above bcc.", "In our tests on thirteen oxides of pentavalent V, the gap in r²SCAN was from 13% narrower than the measured one to 30% wider, and more often wider."], "caution": "The crystal's structure or ground state is in some doubt; see the notes after the results.", "values": {"energy_to_exchange_two_nearby_atoms_eV": 1.76}, "structure": {"cell": {"a": 13.548, "b": 5.57, "c": 4.8}, "sites": [["Mg", "4c", 0, 0.1825, 0.25], ["V", "8d", 0.1624, 0.3154, 0.7452], ["O", "8d", 0.0837, 0.1219, 0.6022], ["O", "8d", 0.0986, 0.401, 0.0476], ["O", "8d", 0.2464, 0.3617, 0.4021]], "relaxed_in": "r²SCAN", "starting_structure": "a calculated one from the Materials Project"}, "ground_state": {"method": "r²SCAN", "program": "dft", "energy_above_hull_meV_per_atom": 21, "magnetic_order": "none"}, "notes_on_the_results": {"notes": ["The cheapest pair is Mg–V (3.32 Å), whose exchange takes 1.76 eV.", "The mean distance to the atoms that were nearest to each site goes from 2.09 to 1.93 Å with V on Mg's site (6 O, which end at 1.66 to 2.22 Å) and from 1.72 to 2.02 Å with Mg on V's site (3 O). The distances that shorten by 0.4 Å or more, to under 3.6 Å, are 1 O–V from 2.06 to 1.66 Å and 1 O–O from 3.30 to 2.86 Å.", "The crystal's gap in r²SCAN is 2.48 eV, and the swap leaves 2.0 empty states in it, about 2.1 eV above the valence band. Further empty levels lie down to about 0.1 eV under the conduction band.", "A learned potential (PET-OMat) gave DFT its first guesses, and found no other low minimum by pushing the atoms around this pair, leaving aside any in which it goes back. Also relaxed: Mg–V (3.54 Å), 0.16 eV higher; Mg–V (3.36 Å), 1.47 eV higher. A further pair was relaxed only with that potential, which puts Mg–V (3.56 Å) higher, though it can misrank them.", "The remaining notes are on the crystal's structure and ground state.", "The crystal lies 21 meV per atom above another structure of this formula, one built by analogy with a form of NiV₂O₆, in space group C2/c.", "Another structure of this formula, a measured one (COD 1522587) in space group C2/m, lies 8 meV per atom below the crystal."]}, "run_times": {"this_property": ["Choice of a supercell: 1 s on 16 vCPUs (Intel Xeon).", "The learned potential PET-OMat, relaxations of a supercell with an antisite pair (144 atoms, 4 defect positions): 4.7 min on 16 vCPUs (AMD EPYC).", "r²SCAN relaxation in a fixed cell, 4 runs (144 atoms, 6 k-points): from 1.7 min to 2.5 min (both of those: 7 steps) on 16 vCPUs (AMD EPYC), summing to 7.7 min.", "r²SCAN single point, 7 runs (144 atoms): from 89 s to 2.5 min (both of those: 6 k-points, spin-polarised) on 16 vCPUs (AMD EPYC), summing to 15 min.", "r²SCAN single point, 2 runs (36 atoms): 20 s (24 k-points) and 35 s (64 k-points) on 4 vCPUs (AMD EPYC).", "Together these used 7.3 vCPU-hours.", "Its runs, timed or not, include those on the perfect crystal."]}}